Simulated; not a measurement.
{"formula": "BaMgAu2In", "space_group": "I-4m2", "property": "plasma frequency and Fermi velocity", "method": {"name": "r²SCAN", "program": "The DFT code and BoltzTraP2 26.3.1", "known_error": "In our tests on 28 metals, its plasma frequencies missed the measured ones by 13% in the median and were mostly too high, most of all in the magnets Fe and FeSn, at 1.7 and 2.6 times the measured."}, "notes": ["BoltzTraP2 interpolated the bands from 153 irreducible k-points. The sums over the Fermi surface are at 300 K, without spin–orbit coupling. The plasma frequency is Drude's, unscreened. All electrons are taken to have one mean free path λ, which isn't calculated. Correlations that make electrons heavier are left out."], "structure": {"cell": {"a": 4.536, "c": 12.483}, "sites": [["Ba", "2a", 0, 0, 0], ["Mg", "2c", 0, 0.5, 0.25], ["Au", "4e", 0, 0, 0.384], ["In", "2d", 0, 0.5, 0.75]], "relaxed_in": "r²SCAN", "starting_structure": "a calculated one from the Alexandria database"}, "values": {"plasma_frequency_eV": 4.77, "rms_fermi_velocity_1e5_m_per_s": 6.33, "resistivity_times_mean_free_path_1e-16_ohm_m2": 15.1, "lowest_plasma_frequency_eV": 3.95, "highest_plasma_frequency_eV": 5.13, "resistivity_times_mean_free_path_along_best_axis_1e-16_ohm_m2": 13.1, "resistivity_times_mean_free_path_along_worst_axis_1e-16_ohm_m2": 21.8}, "ground_state": {"method": "r²SCAN", "program": "dft", "energy_above_hull_meV_per_atom": 22, "magnetic_order": "none"}, "notes_on_the_results": {"notes": ["The plasma frequency is 5.13 eV in the ab plane and 3.95 along c, with a root mean square of 4.77. On their own k-mesh, these sums have 0.56 states per eV and atom at the Fermi level.", "The resistivity times λ is 13.1 × 10⁻¹⁶ Ω m² in the ab plane and 21.8 along c, with a harmonic mean of 15.1."]}, "run_times": {"this_property": ["r²SCAN single point with band energies, 3 runs (5 atoms, 400 k-points): from 15 s (bands at 65 k-points) to 36 s (bands at 153 k-points) on 4 vCPUs (AMD EPYC), summing to 78 s.", "BoltzTraP2, band interpolation and Boltzmann transport, 2 runs (5 atoms, 5 bands): 11 s (65 irreducible k-points) and 11 s (153 irreducible k-points) on 4 vCPUs (AMD EPYC).", "Together these used 6.7 vCPU-minutes."]}}